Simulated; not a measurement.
{"formula": "Ti3V3Au2", "space_group": "R32", "property": "magnetic moments under pressure", "method": {"name": "r²SCAN, from cells of slightly less and more volume with the shape and atoms relaxed, at 0 K", "program": "dft", "known_error": "In our tests of r²SCAN on three strongly magnetic metals, the net moment's fall with pressure was within 12% of the measured one in two of them, but three times too small in YFe₂, and in 29 crystals whose d ln m/d ln V was 1 or more, another meta-GGA found no magnetic order in half, and typically differed by a factor of two in the rest."}, "notes": ["r²SCAN can give V, Cr or Mn moments that are too large, or that the real metal lacks, and may then make it far too soft. In one test, on ten metals in which a third or more of the atoms were of those elements and had at least 1 μB, three bulk moduli were 24 to 43% below the measured ones, and the rest within 18%.", "The values leave out spin–orbit coupling.", "The remaining notes are on the crystal's structure and ground state.", "A non-collinear magnetic order, of which none was calculated, may be lower.", "r²SCAN can give a metal moments that are too large, or that the real one lacks, and can choose the wrong order."], "structure": {"cell": {"a": 7.061, "c": 8.669}, "sites": [["Ti", "9d", 0.2573, 0, 0], ["V", "9e", 0.7578, 0, 0.5], ["Au", "6c", 0, 0, 0.2456]], "relaxed_in": "r²SCAN", "starting_structure": "a calculated one from the Open Quantum Materials Database"}, "values": {"log_moment_slope_with_log_volume": 2.74, "hydrostatic_bulk_modulus_GPa": 145}, "ground_state": {"method": "r²SCAN", "program": "dft", "energy_above_hull_meV_per_atom": 0, "magnetic_order": "antiferromagnetic"}, "notes_on_the_results": {"notes": ["With 2% less and more volume (steps of 0.02 in ln V), and the shape and atoms relaxed, in the same magnetic order, the pressure changes by +3.02 and −2.76 GPa, which is a bulk modulus of 145 GPa. Each 1% of volume changes a by 0.33% and c by 0.34%.", "The integral of the spin density's size, which is 0.79 μB per atom, changes by −5.62% when squeezed and by +5.34% when stretched, so d ln m/d ln V is 2.74."]}, "run_times": {"this_property": ["r²SCAN relaxation in a fixed cell, 5 runs (16 atoms, 7×7×7 k-mesh, spin-polarised): from 46 s (1 step) to 82 s (4 steps) on 16 vCPUs (AMD EPYC), summing to 5.0 min."]}}